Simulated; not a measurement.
{"material": "amorphous Si₆₆B₃₄ at 2.258 g/cm³", "nominal_atomic_percent": {"B": 34.0, "Si": 66.0}, "how_its_cells_were_made": "Learned potentials (NEPs) cooled 6 melts of about 100 atoms (starting temperature 2300 to 2500 K) at 5 to 88 K/ps, at the stated density. Of several coolings of each, the amorphous one of lowest energy was annealed by the learned potential PET-MAD. The amorphous ones were 6 from NEP89. VASP, in r²SCAN+rVV10 without spin, then relaxed each glass's atoms at 0 K. Springs hindered gas molecules from forming while it was hot. The density is an input. So fast a quench leaves far more dangling bonds than a real film has, and the composition may really crystallise or unmix.", "cell": "Number 2 of 6. One cell's values scatter about the glass's.", "atoms_in_the_cell": {"B": 34, "Si": 66}, "structure": {"method": "A learned potential's quench, last relaxed in r²SCAN+rVV10 by our DFT code.", "cubic_cell_side_angstrom": 11.777, "positions_angstrom": {"B": [[7.83, 1.74, 7.75], [9.51, 2.26, 8.08], [7.07, 2.01, 0.44], [5.73, 3.09, 0.77], [7.99, 5.36, 8.17], [1.76, 4.03, 6.91], [3.22, 3.47, 5.91], [0.28, 3.05, 6.9], [7.69, 2.45, 5.53], [7.45, 4.22, 9.51], [0.74, 1.55, 7.94], [6.94, 3.83, 4.99], [8.3, 2.61, 9.31], [1.55, 0.22, 6.98], [6.69, 2.8, 8.78], [0.44, 2.35, 1.37], [5.56, 1.41, 11.72], [4.19, 2.34, 6.86], [7.45, 8.55, 10.3], [5.9, 4.8, 4.11], [10.36, 3.47, 7.09], [3.04, 0.1, 6.03], [0.43, 1.43, 6.18], [1.75, 0.75, 5.2], [6.01, 7.84, 9.86], [3.62, 0.65, 7.53], [3.29, 3.67, 7.66], [9.47, 5.14, 7.12], [6.45, 4.56, 8.1], [9.15, 2.08, 6.39], [2.17, 1.13, 8.73], [3.31, 1.79, 5.28], [3.56, 2.11, 8.51], [1.85, 3.01, 8.52]], "Si": [[11.06, 5.01, 10.57], [7.11, 7.08, 8.3], [1.32, 6.0, 7.42], [10.49, 7.04, 4.49], [2.18, 8.85, 4.11], [1.49, 11.53, 3.41], [9.53, 4.26, 8.95], [10.51, 8.63, 8.48], [5.18, 6.55, 11.26], [10.65, 3.13, 0.28], [5.14, 11.34, 8.41], [7.7, 10.25, 5.7], [1.44, 2.87, 5.05], [1.93, 0.07, 10.52], [6.17, 9.84, 1.98], [9.27, 3.96, 1.94], [8.46, 9.37, 1.98], [6.04, 10.84, 4.14], [10.79, 6.73, 6.89], [11.66, 10.7, 7.52], [0.89, 3.73, 2.87], [2.84, 5.87, 11.37], [10.65, 7.44, 10.83], [6.72, 6.27, 2.99], [5.27, 1.66, 9.65], [9.39, 11.64, 2.4], [3.89, 10.32, 5.12], [2.85, 6.99, 5.52], [3.43, 10.07, 11.09], [11.55, 8.93, 3.38], [6.61, 4.62, 11.34], [4.61, 9.19, 9.28], [4.4, 1.87, 3.61], [9.17, 4.04, 5.43], [4.85, 3.87, 2.52], [4.67, 8.37, 6.13], [11.61, 0.43, 1.83], [1.43, 4.77, 9.63], [4.06, 2.81, 11.48], [10.43, 0.54, 5.98], [9.76, 11.52, 10.53], [2.78, 5.13, 2.0], [9.82, 10.54, 4.49], [8.24, 7.71, 4.01], [3.52, 7.39, 8.02], [2.28, 8.17, 0.28], [0.07, 8.75, 0.7], [7.02, 8.06, 6.12], [10.61, 4.76, 3.67], [6.67, 1.41, 4.04], [8.77, 1.84, 11.09], [2.16, 1.67, 0.52], [5.3, 7.63, 1.73], [8.01, 1.88, 2.22], [6.13, 2.96, 6.84], [7.39, 11.48, 7.71], [11.76, 10.96, 11.62], [4.57, 5.26, 7.81], [3.37, 0.41, 2.13], [4.29, 5.1, 5.31], [7.96, 5.69, 1.12], [10.78, 0.8, 8.67], [3.07, 7.5, 2.38], [8.54, 9.93, 9.23], [4.95, 11.33, 0.64], [8.57, 7.82, 0.1]]}}, "density": {"method": "It's an input.", "g_per_cm3": 2.26}, "pressure": {"method": "The static pressure at that density, in r²SCAN+rVV10 by our DFT code.", "known_error": "It was within 1.5 GPa of VASP's in 19 films. It depends on the quench, and isn't a prediction of a deposited film's stress.", "gpa": -4.2}, "thermal_conductivity": {"method": "Calculated by the harmonic theory of Allen and Feldman, in r²SCAN+rVV10 without spin, by our plane-wave PAW DFT code. That relaxed the cell's atoms again at its volume, to 0.003 eV/Å, and found its force constants by perturbation theory, at 500 eV and the k-point (¼, ¼, ¼). They were interpolated to 4×4×4 wavevectors. The long-ranged forces of the Born charges are left out in this cell, where the filled and empty levels at that k-point, which may be a defect's, lie within 0.5 eV, and the levels there are smeared by 0.05 eV. A mode's diffusivity sums its couplings to the others by the heat flux, and we gave that sum's delta function a Gaussian's standard deviation of 1.2 meV, which is four spacings of the lower half of the modes. The modes have Bose–Einstein statistics, and the structure is frozen at every temperature. Anharmonicity, the long free paths of sound waves, any electrons' heat and a film's interfaces are left out.", "known_error": "It failed its check, and can read far too low. For 17 films of silicon nitride, silicon and carbon at room temperature, it gave a median 0.7 of the measured value, and 0.4 to 1.0 for eight in ten. It told them apart no better than one constant does. Hydrogenated silicon came out at a third of the measured value, and a bulk diamond-like carbon at under a tenth. Three carbon films read 0.8 to 1.5 at room temperature, and 0.4 to 0.9 at 100 K.", "cautions": ["Some of these results are doubtful; see the notes after them."], "at_300_k_w_per_m_k": 0.701, "along_x_y_and_z_at_300_k_w_per_m_k": [0.744, 0.705, 0.653], "by_temperature_w_per_m_k": {"100 K": 0.404, "150 K": 0.543, "200 K": 0.623, "250 K": 0.671, "300 K": 0.701, "400 K": 0.735, "500 K": 0.752, "600 K": 0.762}, "notes_on_the_results": {"cautions": ["In this cell, halving or doubling the Gaussian changes the value at 100 K by 14%."]}}, "run_times": ["r²SCAN+rVV10 relaxation, perturbation theory and Allen–Feldman sums in our DFT code (100 atoms): 552 s on 16 vCPUs (AMD EPYC)."]}